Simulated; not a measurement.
{"formula": "La5AgS8", "space_group": "I-4", "property": "second-order optical susceptibility", "method": {"name": "r²SCAN perturbation theory to third order, for the electrons at low frequency with the ions held", "program": "The DFT code, with our own scripts for the figures over directions", "known_error": "In our tests on 17 crystals with gaps over 1.5 eV in r²SCAN, a main entry was typically 15% from the one measured with infrared light and at worst 3 times it, in NaNO₂, and small entries were far rougher."}, "notes": ["The response has local fields but no excitons, and keeps r²SCAN's own gap, which is about 2.0 eV on its k-mesh, though a mesh can miss the band edges.", "d is half of χ⁽²⁾, in Voigt's notation with x, y and z along a, b and c. Symmetry, and Kleinman's at low frequency, gives the entries that aren't listed, and all change sign in the inverted crystal.", "A powder's d is Kurtz and Perry's root mean square over orientations, which ignores phase matching. The largest d is a size, without its sign.", "A direction in square brackets is a lattice vector's.", "The remaining notes are on the crystal's structure and ground state.", "r²SCAN puts Cu's and Ag's filled d levels too high, so such a compound's gap is typically 0.6 to 1.1 eV too narrow, and can close."], "values": {"powder_d_pm_per_V": 5.52, "largest_d_with_pump_and_harmonic_polarised_alike_pm_per_V": 7.54, "light_polarised_for_that_d": "along [111]", "d_pm_per_V": {"d14": 6.53, "d31": 0.17}, "refractive_indices_for_light_polarised": {"across c": 2.719, "along c": 2.701}, "miller_ratio_pm_per_V": 0.021}, "structure": {"cell": {"a": 8.705, "c": 8.793}, "sites": [["Ag", "2a", 0, 0, 0], ["La", "2c", 0, 0.5, 0.25], ["La", "8g", 0.1331, 0.2508, 0.6322], ["S", "8g", 0.0677, 0.319, 0.9534], ["S", "8g", 0.0773, 0.1829, 0.3165]], "relaxed_in": "r²SCAN", "starting_structure": "a calculated one from the Materials Project"}, "ground_state": {"method": "r²SCAN", "program": "dft", "energy_above_hull_meV_per_atom": 28, "magnetic_order": "none"}, "notes_on_the_results": {"notes": ["Miller's ratio is the powder's d over the cube of the mean linear susceptibility. The run bounds its own numerical error at 0.03 pm/V in an entry of d."]}, "run_times": {"this_property": ["r²SCAN DFPT Raman tensors and χ⁽²⁾ with their ground state (14 atoms, 3×3×3 k-mesh, further k-points of its own for the field's response): 89 s on 16 vCPUs (AMD EPYC)."]}}